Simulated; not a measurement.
{"formula": "LaCeBr6", "space_group": "Amm2", "property": "band gap", "method": {"name": "HSE06, without phonons or spin–orbit coupling", "program": "dft", "known_error": "We have no test on such magnets, and in our tests on 44 magnetic insulators of 3d metals HSE06 missed the measured gap by 0.7 eV on average."}, "notes": ["Whether the gap is direct is judged in the zone of the magnetic cell, which is 4 times as large as the crystal's primitive cell and folds its bands.", "The remaining notes are on the crystal's structure and ground state.", "r²SCAN leaves the 4f electron of trivalent Ce at the Fermi level, which can make an insulator a metal. A partly filled 4f shell has several states in r²SCAN, and a calculation can end in one that is up to 0.1 eV per atom above the lowest.", "r²SCAN+rVV10 can choose the wrong magnetic order, or give one to a crystal that really has none."], "caution": "The crystal's structure or ground state is in some doubt; see the notes after the results.", "structure": {"cell": {"a": 9.235, "b": 4.221, "c": 12.494}, "sites": [["La", "2a", 0, 0, 0], ["Ce", "2b", 0.5, 0, 0.4889], ["Br", "2a", 0, 0, 0.6671], ["Br", "2b", 0.5, 0, 0.8247], ["Br", "4c", 0.1872, 0, 0.3879], ["Br", "4c", 0.3153, 0, 0.1011]], "relaxed_in": "r²SCAN+rVV10", "starting_structure": "a calculated one from the Open Quantum Materials Database"}, "values": {"band_gap_eV": 3.81, "gap_type": "indirect", "least_direct_gap_eV": 4.03}, "ground_state": {"method": "r²SCAN+rVV10", "program": "dft", "energy_above_hull_meV_per_atom": 10, "band_gap_eV": 1.05, "magnetic_order": "antiferromagnetic", "kind_of_order_is_decided_in_this_method": false}, "notes_on_the_results": {"notes": ["The remaining notes are on the crystal's structure and ground state.", "The magnetic order is undecided, since the states that were compared may fill their orbitals differently."]}, "run_times": {"this_property": ["HSE06 single point with band energies (32 atoms, 9 k-points, bands at 5 k-points, spin-polarised): 99 min on 32 vCPUs (Intel Xeon)."]}}